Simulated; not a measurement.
{"formula": "In2O3", "space_group": "Ia-3", "property": "point defect", "of": {"defect": "O vacancy"}, "method": {"name": "HSE06 supercell at one k-point, with the atoms relaxed from where r²SCAN left them after a search in PBEsol, and corrected for its size, with r²SCAN's changes of energy in a larger supercell of 160 atoms", "program": "VASP 6.6.1, with our DFT code for the band gap and the permittivities, and pydefect 0.10.1 for the correction", "known_error": "Seven anion vacancies' levels were 0.5 eV from measured ones on average; those tests had no larger supercell and no relaxation in the hybrid."}, "notes": ["Charges from +2 to 0 were calculated, in a supercell of 80 atoms whose images lie 10.2 Å apart. There, at one mean-value k-point, away from Γ, VASP relaxed seven defect structures with PBEsol, and then, with r²SCAN, the best at each charge that the defect held. A relaxation stops, often at its first step in the second functional, once it is predicted to gain under 4 meV more in the first or 8 meV in the second, and that gain is counted. One that runs out of steps may have up to 50 meV left. The size correction (after Kumagai and Oba) uses a static permittivity of 10.5.", "The remaining notes are on the crystal's structure and ground state.", "The gap of an oxide of Zn, Cd, In or tetravalent Sn in r²SCAN is often half the real one."], "caution": "Some of these results are doubtful; see the notes after them.", "values": {"host_band_gap_eV": 2.6, "stable_charges": [2, 1, 0], "further_charges_may_be_stable": true, "transition_levels": [{"charges": "+2/+1", "above_valence_band_eV": 2.45, "below_conduction_band_eV": 0.14}, {"charges": "+1/0", "above_valence_band_eV": null, "below_conduction_band_eV": null}]}, "structure": {"cell": {"a": 10.158}, "sites": [["In", "8a", 0, 0, 0], ["In", "24d", 0.2839, 0, 0.25], ["O", "48e", 0.0954, 0.1402, 0.6321]], "relaxed_in": "r²SCAN", "starting_structure": "a measured one from the Crystallography Open Database"}, "ground_state": {"method": "r²SCAN", "program": "our DFT code", "energy_above_hull_meV_per_atom": 0, "magnetic_order": "none"}, "notes_on_the_results": {"notes": ["VASP then relaxed the perfect cell and three of the defect's structures in HSE06, on the same lattice. The perfect cell's atoms hardly moved. The valence-band top is the perfect cell's highest level, moved by r²SCAN's step from its k-point to the true top, and the gap of 2.6 eV is HSE06's by our DFT code.", "With r²SCAN, VASP also relaxed the states that are stable or nearly so in a larger supercell, of 160 atoms whose images lie 14.4 Å apart, and corrected them likewise. That changed their energies by −0.01 eV at +2, +0.01 eV at +1 and +0.01 eV at 0. HSE06 wasn't run in that cell, and its energies at those charges are given the same changes.", "As the Fermi level rises through the gap, the defect's charge goes from +2 to +1, then 0. (+2/+1) lies 2.45 eV above the valence-band top and 0.14 eV below the conduction-band bottom. (+1/0) isn't settled: at a charge of 0, a further electron may well be held like the one before it, but this method can't show by how much. It isn't known whether the defect can turn negative.", "Counting from the valence-band top, the study from r²SCAN's energies, in the same gap, has (+2/+1) at 2.37 eV; (+1/0) at 2.56 eV.", "At a charge of +2, its 4 nearest In (at first 2.14 to 2.22 Å away) move about 0.2 Å outwards. At a charge of +1, with one unpaired electron, its 4 nearest In (at first 2.14 to 2.22 Å away) move about 0.15 Å outwards.", "The defect's own relaxation in HSE06 gained 0.01 eV at +2, 0.01 eV at +1 and 0.01 eV at 0.", "These further numbers aren't settled. By HSE06's own states, at +2, +1 and 0, (+1/0) lies 0.04 eV inside the conduction band.", "HSE06 often makes so wide a gap too narrow, by a few tenths of an eV or, in the widest, by over 2 eV, so levels may lie further from one edge or both than is given, and one just inside the true gap may be missed."]}, "run_times": {"this_property": ["Our DFT code, r²SCAN single point (40 atoms, 3×3×3 k-mesh): 7 s on 4 vCPUs (AMD EPYC).", "Our DFT code, HSE06 single point with band energies (40 atoms, 3×3×3 k-mesh, bands at 4 k-points): 1.7 min on 32 vCPUs (AMD EPYC).", "Our DFT code, r²SCAN single point with band energies (40 atoms, 32 k-points, bands at 4 k-points): 18 s on 4 vCPUs (AMD EPYC).", "Our DFT code, r²SCAN DFPT Γ-point phonons, permittivity and Born charges with their ground state (40 atoms, 3×3×3 k-mesh, 3×3×3 k-mesh for the density and further k-points of its own for the field's response): 2.6 min on 16 vCPUs (AMD EPYC).", "pydefect, finite-size charge corrections, 10 runs: 2 to 3 s each on 4 vCPUs (Intel Xeon), summing to 23 s.", "Its runs, timed or not, include those on the perfect crystal, and the semilocal search for the defect's structures."]}}